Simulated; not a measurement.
{"material": "amorphous SiO₂/largely crystalline HfO₂ with an oxide layer of 75% Te and 25% Zr", "family": "dipole layers between amorphous silica and largely crystalline hafnia", "design": {"dopant": "Te", "codopant": "Zr", "share": 25}, "added_cations_1e14_per_cm2": {"Te": 5.44, "Zr": 1.81}, "method": "Learned potentials made this structure. NEP89 quenched the two films, and PET-MAD relaxed them, and then, with every mass set to 25 u, melted the middle of the stack at 5000 K, held it at 3200 K for 4.5 ps, cooled it to 1400 K in 9 ps and then to 100 K, and relaxed it. r²SCAN at 500 eV (PAW, Γ point, dipole correction) then relaxed it for up to 12 steps, towards 0.12 eV/Å. Atoms tagged 0 stayed where the potentials put them, and those tagged 2 moved as one body. The undoped stacks' and crystalline oxides' values were calculated beforehand in the DFT code, with the same PAW files. A threshold shift is the vacuum step of a blank, which is the same stack with a layer of HfO₂, less this stack's.", "check_against_measurements": "This method missed its check: for six elements, differences between mean shifts were 0.32 V off, where 0.25 was allowed and predicting no change gives 0.44. That supports a large change's direction, and not its size. The other quantities are unchecked. No measured shift was compared for Te. No measured shift was compared for Zr.", "limits": "There is no silicon channel, gate metal or fixed charge, and the layer was put at the interface by hand. The potentials have no explicit long-range electrostatics. PET-MAD's energies favour large dipoles more than r²SCAN's do, so it probably exaggerates differences between layers. The slab's free faces can set its gap. The melt's height is fixed by an assumed volume for each oxide, which the added thickness mostly repeats.", "note": "This is one small glass. Its step scatters from glass to glass by 0.6 to 1.2 V, depending on the layer, so only the mean of many is a prediction. A state's shares are as the DFT code divides it among the atoms, and another division would give other shares.", "zero_of_the_shifts": "The blank only adds HfO₂ to HfO₂, which should shift nothing, yet its vacuum step lies 0.26 ± 0.05 V from that of the stack with no layer, for an unknown cause. So the zero of these shifts is unsure by about that much, and those from the blank were mostly more negative than the measured ones.", "threshold_shift_of_all_cells_V": {"mean": -0.697, "standard_error": 0.067, "cells": 126, "mean_from_the_stack_with_no_layer": -0.439}, "r2SCAN": {"vacuum_step_hafnia_less_silica_eV": -0.873, "slab_gap_eV": 3.936, "highest_filled_state_shares": {"O": 0.89, "Si": 0.01, "Hf": 0.03, "Te": 0.07, "Zr": 0.0}, "lowest_empty_state_shares": {"O": 0.45, "Si": 0.02, "Hf": 0.01, "Te": 0.47, "Zr": 0.05}, "threshold_shift_V": -0.829, "largest_force_left_eV_per_angstrom": 0.057, "dopants": {"Te": {"effective_coordination_number": 3.38, "oxygen_bond_angstrom": 1.928, "share_of_its_oxygens_on_Si": 0.47, "share_of_its_oxygens_on_Hf": 0.26}, "Zr": {"effective_coordination_number": 5.85, "oxygen_bond_angstrom": 2.129, "share_of_its_oxygens_on_Si": 0.23, "share_of_its_oxygens_on_Hf": 0.69}}, "Si_O_Si_bridges": 42, "oxygens_on_one_Si": 12, "O_O_bonds": 0}, "structure_from_the_learned_potentials": {"cell_angstrom": [10.5, 10.5, 30.0], "elements": "O O O O O Si Si Si Si O Si Si O O O O O O O O Si Si O O Si Si O O O O Si O O Si Si O O Si O O Si Si Si Si O Si O O O O O O Si Si O O O Si O O O O O Si O O O O O Si O O Hf O Hf Hf Hf Hf O O O O O O O O O O O Hf O O O O O O O O O O O O O O Hf Hf Hf O O O O O Hf Hf Hf O O O O O Hf Hf Hf Hf Hf Hf O Hf O Hf Hf O O O O O Hf Hf O O Hf O O O Te Zr Te O O O Te O Te O O O O Zr O Te O Te O O O O O O", "tags": "011010011110010011100101011000111100001111111011100001110000000000111001221111211121211221222121121212211212212121211212122122221122111121222112111111111111111111111111", "positions_angstrom": [[1.5, 6.109, 8.714], [9.282, 1.489, 12.193], [0.405, 9.896, 11.565], [9.453, 1.032, 5.388], [3.214, 8.716, 15.816], [4.208, 8.184, 6.393], [9.647, 2.476, 6.182], [9.01, 3.769, 14.802], [0.747, 8.302, 11.619], [3.691, 9.226, 10.437], [8.065, 4.75, 9.623], [3.072, 6.487, 8.581], [7.533, 4.379, 8.084], [10.24, 7.686, 12.747], [8.498, 3.562, 5.769], [2.8, 2.696, 7.707], [2.119, 1.527, 9.933], [0.758, 3.016, 11.589], [5.133, 7.357, 11.811], [9.347, 2.106, 7.746], [7.524, 4.675, 6.498], [9.623, 3.027, 11.831], [7.769, 8.031, 7.826], [3.55, 2.772, 11.846], [6.704, 9.218, 7.856], [0.045, 6.693, 9.02], [7.747, 7.148, 12.047], [3.265, 4.152, 5.622], [8.193, 6.123, 6.113], [9.105, 8.671, 5.586], [2.115, 2.123, 11.437], [4.414, 3.14, 17.501], [9.108, 0.383, 9.895], [8.662, 8.096, 12.947], [9.963, 10.041, 5.899], [0.976, 9.902, 5.38], [5.645, 8.907, 6.671], [2.952, 1.328, 8.571], [5.29, 0.551, 11.325], [4.623, 4.684, 15.283], [6.413, 6.282, 11.796], [3.693, 7.773, 11.151], [9.425, 0.068, 11.453], [4.527, 1.795, 16.563], [9.378, 5.694, 9.497], [2.338, 2.895, 6.15], [8.445, 9.581, 12.301], [3.584, 6.585, 10.082], [6.804, 5.448, 10.423], [3.351, 7.867, 7.746], [0.69, 3.065, 6.018], [9.98, 10.101, 7.521], [4.397, 5.188, 6.261], [4.895, 10.198, 9.978], [6.011, 9.229, 9.339], [9.454, 2.349, 15.482], [5.934, 4.643, 6.058], [2.359, 10.478, 5.995], [3.961, 5.355, 7.829], [3.424, 9.337, 5.573], [2.252, 0.192, 7.627], [2.692, 1.472, 5.4], [4.458, 0.77, 8.835], [8.807, 7.499, 6.719], [10.143, 7.243, 7.583], [4.354, 6.725, 5.646], [0.269, 7.799, 10.164], [8.686, 3.539, 10.584], [5.56, 2.046, 15.38], [9.003, 0.622, 8.303], [7.481, 0.161, 7.873], [2.267, 7.825, 11.987], [3.97, 5.078, 24.192], [5.12, 3.327, 24.616], [8.175, 8.681, 20.498], [5.828, 3.311, 19.179], [0.061, 7.119, 18.738], [0.274, 10.409, 19.226], [10.37, 3.337, 24.62], [1.496, 10.291, 20.952], [1.558, 6.891, 20.782], [4.559, 4.27, 20.285], [2.678, 3.335, 24.567], [4.319, 6.11, 17.739], [5.44, 5.079, 22.802], [4.138, 8.947, 18.688], [6.807, 7.03, 16.975], [5.439, 8.58, 22.8], [10.366, 10.336, 24.615], [5.552, 10.438, 19.411], [7.924, 10.334, 24.566], [7.966, 8.584, 22.608], [5.441, 1.582, 22.798], [2.175, 0.904, 18.801], [2.675, 10.332, 24.563], [9.359, 10.413, 20.742], [1.576, 8.734, 18.73], [2.719, 1.587, 22.608], [0.668, 0.158, 16.846], [2.717, 8.586, 22.603], [6.849, 10.379, 21.002], [5.117, 10.331, 24.613], [5.115, 6.829, 24.615], [6.846, 6.854, 20.882], [5.766, 6.875, 18.908], [1.305, 10.337, 23.09], [2.928, 1.4, 20.583], [7.968, 5.083, 22.611], [10.366, 6.833, 24.616], [1.719, 3.217, 20.852], [7.923, 6.837, 24.566], [6.054, 9.167, 15.374], [6.558, 3.331, 23.091], [8.351, 1.699, 20.498], [1.308, 3.337, 23.092], [4.082, 10.156, 20.865], [9.341, 6.967, 20.466], [7.97, 1.586, 22.61], [9.583, 7.293, 16.841], [7.927, 3.334, 24.567], [2.956, 5.257, 20.521], [3.968, 8.58, 24.189], [9.218, 8.584, 24.194], [8.296, 5.184, 20.46], [6.554, 6.83, 23.091], [9.221, 5.083, 24.195], [2.674, 6.836, 24.559], [3.973, 1.58, 24.191], [2.156, 4.652, 18.806], [0.436, 3.494, 19.153], [6.556, 10.332, 23.09], [0.189, 8.586, 22.804], [6.899, 5.107, 18.943], [9.45, 3.463, 20.681], [6.746, 8.728, 19.029], [3.069, 1.235, 16.026], [9.222, 1.586, 24.195], [2.906, 8.538, 20.396], [0.191, 1.589, 22.804], [2.719, 5.081, 22.606], [1.303, 6.835, 23.087], [9.489, 8.863, 18.827], [4.681, 1.776, 19.852], [0.189, 5.085, 22.802], [0.847, 1.77, 15.812], [2.912, 9.971, 17.366], [0.59, 6.395, 15.462], [6.952, 3.328, 20.946], [2.315, 0.803, 12.484], [9.288, 3.859, 13.184], [7.921, 8.377, 16.374], [7.436, 4.027, 15.109], [4.631, 8.234, 14.643], [1.145, 3.078, 17.134], [9.845, 4.946, 15.531], [9.864, 5.153, 18.869], [4.142, 9.522, 13.307], [3.127, 4.858, 16.899], [6.142, 5.387, 13.083], [4.204, 1.005, 12.874], [7.036, 1.577, 18.957], [5.767, 3.755, 14.184], [9.934, 1.713, 18.97], [1.376, 6.386, 17.207], [4.852, 0.479, 17.477], [8.343, 7.879, 14.519], [2.059, 5.199, 15.134], [4.15, 6.936, 20.342]]}, "structure_after_r2SCAN": {"cell_angstrom": [10.5, 10.5, 30.0], "elements": "O O O O O Si Si Si Si O Si Si O O O O O O O O Si Si O O Si Si O O O O Si O O Si Si O O Si O O Si Si Si Si O Si O O O O O O Si Si O O O Si O O O O O Si O O O O O Si O O Hf O Hf Hf Hf Hf O O O O O O O O O O O Hf O O O O O O O O O O O O O O Hf Hf Hf O O O O O Hf Hf Hf O O O O O Hf Hf Hf Hf Hf Hf O Hf O Hf Hf O O O O O Hf Hf O O Hf O O O Te Zr Te O O O Te O Te O O O O Zr O Te O Te O O O O O O", "tags": "011010011110010011100101011000111100001111111011100001110000000000111001221111211121211221222121121212211212212121211212122122221122111121222112111111111111111111111111", "positions_angstrom": [[1.5, 6.109, 8.714], [9.56, 1.668, 12.14], [0.53, 9.999, 11.505], [9.453, 1.032, 5.388], [3.398, 9.108, 15.712], [4.208, 8.184, 6.393], [9.647, 2.476, 6.182], [9.246, 4.155, 14.688], [0.801, 8.398, 11.555], [3.688, 9.272, 10.412], [8.088, 4.806, 9.605], [3.072, 6.487, 8.581], [7.533, 4.379, 8.084], [10.247, 7.799, 12.644], [8.498, 3.562, 5.769], [2.8, 2.696, 7.707], [2.122, 1.542, 9.929], [0.914, 3.277, 11.458], [5.153, 7.445, 11.756], [9.347, 2.106, 7.746], [7.524, 4.675, 6.498], [9.788, 3.215, 11.745], [7.769, 8.031, 7.826], [3.718, 2.886, 11.62], [6.704, 9.218, 7.856], [0.067, 6.739, 9.022], [7.774, 7.499, 11.772], [3.265, 4.152, 5.622], [8.193, 6.123, 6.113], [9.105, 8.671, 5.586], [2.224, 2.302, 11.359], [4.689, 3.588, 17.324], [9.145, 0.455, 9.892], [8.693, 8.289, 12.816], [9.963, 10.041, 5.899], [0.976, 9.902, 5.38], [5.645, 8.907, 6.671], [2.952, 1.328, 8.571], [5.355, 0.605, 11.274], [4.795, 4.904, 15.034], [6.514, 6.494, 11.703], [3.701, 7.821, 11.126], [9.576, 0.229, 11.433], [4.812, 2.248, 16.388], [9.384, 5.773, 9.508], [2.338, 2.895, 6.15], [8.577, 9.836, 12.34], [3.583, 6.613, 10.078], [6.846, 5.535, 10.399], [3.351, 7.867, 7.746], [0.69, 3.065, 6.018], [9.98, 10.101, 7.521], [4.397, 5.188, 6.261], [4.918, 10.22, 9.976], [6.013, 9.224, 9.334], [9.728, 2.778, 15.432], [5.934, 4.643, 6.058], [2.359, 10.478, 5.995], [3.961, 5.355, 7.829], [3.424, 9.337, 5.573], [2.252, 0.192, 7.627], [2.692, 1.472, 5.4], [4.458, 0.77, 8.835], [8.807, 7.499, 6.719], [10.143, 7.243, 7.583], [4.354, 6.725, 5.646], [0.333, 7.896, 10.098], [8.747, 3.605, 10.535], [5.934, 2.407, 15.272], [9.003, 0.622, 8.303], [7.481, 0.161, 7.873], [2.289, 7.878, 11.973], [4.262, 5.602, 23.985], [5.412, 3.851, 24.41], [8.437, 9.196, 20.288], [6.111, 3.823, 18.965], [0.304, 7.64, 18.52], [0.526, 10.925, 19.019], [10.662, 3.86, 24.414], [1.766, 10.813, 20.742], [1.83, 7.402, 20.575], [4.862, 4.859, 20.034], [2.97, 3.858, 24.361], [4.585, 6.55, 17.507], [5.733, 5.602, 22.596], [4.378, 9.445, 18.511], [6.964, 7.54, 16.812], [5.732, 9.104, 22.594], [10.659, 10.859, 24.409], [5.808, 10.944, 19.239], [8.217, 10.858, 24.359], [8.259, 9.108, 22.402], [5.733, 2.105, 22.591], [2.449, 1.417, 18.599], [2.968, 10.855, 24.356], [9.637, 10.925, 20.534], [1.817, 9.243, 18.522], [3.012, 2.11, 22.401], [0.963, 0.671, 16.633], [3.01, 9.109, 22.397], [7.139, 10.91, 20.796], [5.409, 10.854, 24.406], [5.407, 7.352, 24.409], [7.124, 7.351, 20.684], [6.003, 7.35, 18.748], [1.598, 10.86, 22.883], [3.2, 1.92, 20.376], [8.261, 5.606, 22.404], [10.658, 7.356, 24.41], [2.005, 3.743, 20.646], [8.216, 7.361, 24.36], [6.197, 9.63, 15.167], [6.851, 3.854, 22.884], [8.625, 2.212, 20.291], [1.601, 3.861, 22.886], [4.346, 10.678, 20.671], [9.61, 7.489, 20.248], [8.262, 2.11, 22.403], [9.756, 7.736, 16.644], [8.219, 3.858, 24.361], [3.224, 5.768, 20.317], [4.26, 9.103, 23.982], [9.51, 9.107, 23.987], [8.576, 5.689, 20.253], [6.847, 7.354, 22.885], [9.514, 5.606, 23.988], [2.966, 7.359, 24.352], [4.265, 2.104, 23.985], [2.432, 5.148, 18.601], [0.712, 4.008, 18.949], [6.849, 10.855, 22.884], [0.482, 9.109, 22.597], [7.191, 5.611, 18.733], [9.74, 3.97, 20.485], [6.975, 9.215, 18.861], [3.373, 1.699, 15.794], [9.514, 2.109, 23.988], [3.156, 9.057, 20.199], [0.484, 2.113, 22.598], [3.011, 5.604, 22.399], [1.596, 7.358, 22.881], [9.729, 9.387, 18.599], [4.97, 2.312, 19.702], [0.482, 5.608, 22.595], [1.132, 2.264, 15.608], [3.165, 10.466, 17.183], [0.852, 6.842, 15.256], [7.235, 3.848, 20.731], [2.386, 1.092, 12.528], [9.449, 4.093, 13.06], [8.127, 8.784, 16.14], [7.684, 4.404, 15.032], [4.813, 8.569, 14.586], [1.473, 3.575, 16.913], [10.138, 5.37, 15.269], [10.134, 5.656, 18.678], [4.19, 9.73, 13.201], [3.389, 5.292, 16.696], [6.469, 5.73, 13.091], [4.31, 1.206, 12.794], [7.309, 2.091, 18.75], [6.073, 4.036, 14.043], [10.204, 2.23, 18.762], [1.581, 6.853, 17.005], [5.096, 0.946, 17.322], [8.313, 8.021, 14.362], [2.342, 5.721, 14.921], [4.402, 7.459, 20.144]]}, "run_times": ["melt and quench of 2 cells with the learned potential PET-MAD, 64 runs (168 atoms): 2,189 to 7,628 s each on 4 vCPUs (AMD EPYC, Intel Xeon).", "r²SCAN relaxation, 128 runs (168 atoms): 124 to 956 s each on 16 vCPUs (AMD EPYC, Intel Xeon).", "HSE06 single point, 3 runs (168 atoms): 392 to 545 s each on 16 vCPUs (AMD EPYC)."]}